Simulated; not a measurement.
{"formula": "Ga", "space_group": "R-3m", "property": "electric field gradients and quadrupole couplings", "method": {"name": "r²SCAN", "program": "dft", "known_error": "In our tests on 74 crystals, 83 quadrupole couplings of various elements lay typically 10% from the measured ones, and within 25% four times in five, though small ones can be far off."}, "notes": ["The gradients are for atoms at rest. Vzz is the tensor's principal value of largest size. A coupling is the size of eQVzz/h, for the isotope's tabulated quadrupole moment Q (Stone, IAEA, INDC(NDS)-0833, 2021). A site's number counts its element's sites in the structure's order.", "The remaining notes are on the crystal's structure and ground state.", "A real form can lie above another if it is made at high pressure or temperature. DFT can also misrank two forms, as r²SCAN puts rutile above anatase, and hcp Co above bcc."], "caution": "Some of these results are doubtful; see the notes after them.", "structure": {"cell": {"a": 9.038, "c": 16.949}, "sites": [["Ga", "3a", 0, 0, 0], ["Ga", "9e", 0.5, 0, 0], ["Ga", "18h", 0.1006, 0.8994, 0.5773], ["Ga", "18h", 0.0999, 0.9001, 0.1781], ["Ga", "18h", 0.1624, 0.8376, 0.9377]], "relaxed_in": "r²SCAN", "starting_structure": "a measured one from the Crystallography Open Database"}, "values": {"sites": {"Ga1": {"Vzz_1e21_V_per_m2": 6.54, "asymmetry": 0.0, "Vzz_axis": "along c", "isotope": "69Ga", "quadrupole_coupling_size_MHz": 27.0, "highest_NQR_line_MHz": 13.5}, "Ga2": {"Vzz_1e21_V_per_m2": -1.67, "asymmetry": 0.81, "Vzz_axis": "at 31° to its shortest bond (to Ga)", "isotope": "69Ga", "quadrupole_coupling_size_MHz": 6.89, "highest_NQR_line_MHz": 3.8}, "Ga3": {"Vzz_1e21_V_per_m2": -4.49, "asymmetry": 0.44, "Vzz_axis": "towards a neighbouring Ga", "isotope": "69Ga", "quadrupole_coupling_size_MHz": 18.6, "highest_NQR_line_MHz": 9.58}, "Ga4": {"Vzz_1e21_V_per_m2": -4.59, "asymmetry": 0.34, "Vzz_axis": "towards a neighbouring Ga", "isotope": "69Ga", "quadrupole_coupling_size_MHz": 19.0, "highest_NQR_line_MHz": 9.67}, "Ga5": {"Vzz_1e21_V_per_m2": -2.72, "asymmetry": 0.92, "Vzz_axis": "at 16° to its shortest bond (to Ga)", "isotope": "69Ga", "quadrupole_coupling_size_MHz": 11.2, "highest_NQR_line_MHz": 6.37}}}, "ground_state": {"method": "r²SCAN", "program": "dft", "energy_above_hull_meV_per_atom": 92, "magnetic_order": "none"}, "notes_on_the_results": {"notes": ["At Ga1, a coarser mesh of k-points changes the gradient by 5%.", "At Ga2, a coarser mesh of k-points changes the gradient by 9%.", "At Ga5, a coarser mesh of k-points changes the gradient by 6%.", "By Löwdin's projections, Ga1's p orbital along the axis of Vzz holds 0.50 electrons, and the two across it 0.66 each on average; Ga3's p orbital along the axis of Vzz holds 0.68 electrons, and the two across it 0.59 each on average; Ga4's p orbital along the axis of Vzz holds 0.68 electrons, and the two across it 0.60 each on average. These counts move charge from anions to cations, so they compare only between sites with like neighbours, and to about 0.03 electron. In our tests an imbalance of under 0.2 electron followed the gradient poorly.", "Where the asymmetry is near 1, Vzz's sign and axis say little.", "The remaining notes are on the crystal's structure and ground state.", "Another structure of this formula, a measured one (COD 9008085) in space group Cmce, lies 91 meV per atom below the crystal."]}, "run_times": {"this_property": ["r²SCAN single point with electric field gradients, 2 runs (22 atoms): 18 s (7×7×7 k-mesh) and 23 s (576 k-points) on 16 vCPUs (AMD EPYC).", "r²SCAN single point (22 atoms, 7×7×7 k-mesh): 29 s on 16 vCPUs (AMD EPYC).", "Together these used 19 vCPU-minutes."]}}